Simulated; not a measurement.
{"formula": "AgGa5S8", "space_group": "P-42m", "property": "phonon spectrum", "method": {"name": "harmonic phonons by finite displacements in r²SCAN", "program": "The DFT code for the forces and phonopy 4.13 for the interpolation, with our own scripts for the force constants and sums", "known_error": "In our tests of r²SCAN on insulators without moments, the highest optical frequency at Γ, without any longitudinal shift, was typically 1.3% from the measured one (91 crystals) and the entropy at 298 K 1.2% (62), with nine in ten within about 6 and 4%, but one soft polar mode was 30% too low."}, "notes": ["The force constants are from frozen waves at 6 distinct wavevectors, on a superlattice that is at least 10 Å across.", "The LO–TO splitting is from Born charges and ε∞ found by perturbation theory with r²SCAN.", "The optical frequencies at Γ are without the shift of the longitudinal modes.", "The sums over the modes are given whether or not the crystal survives to each temperature, and leave out anharmonicity and thermal expansion.", "An instability between the calculated wavevectors could be missed, as could a weak one to a uniform strain.", "The Debye temperature is that of a Debye spectrum with the same mean frequency, and can lie far from the usual one, which rests on the sound waves.", "The dispersion's lines are in the reciprocal axes of the conventional cell, and run from Γ up to the wave that doubles the primitive cell. A point with * is interpolated, which is least sure for the lowest branches, and can make a real mode imaginary. At ζ = 0 the longitudinal modes have their shift for that direction.", "The remaining notes are on the crystal's structure and ground state.", "r²SCAN puts Cu's and Ag's filled d levels too high, so such a compound's gap is typically 0.6 to 1.1 eV too narrow, and can close."], "values": {"has_imaginary_modes": false, "highest_frequency_cm-1": 404, "optical_frequencies_at_gamma_cm-1": [47, 47, 70, 70, 84, 101, 103, 108, 108, 112, 136, 136, 147, 147, 164, 193, 193, 212, 221, 274, 274, 278, 281, 296, 296, 304, 335, 336, 336, 340, 340, 344, 356, 357, 364, 364, 372, 377, 392], "highest_longitudinal_frequency_at_gamma_cm-1": 396, "frequencies_at_zone_boundary_cm-1": {"Z": [25, 25, 43, 43, 47, 63, 67, 67, 106, 107, 108, 108, 109, 136, 136, 147, 147, 169, 193, 193, 211, 223, 274, 274, 278, 282, 296, 296, 304, 335, 336, 336, 340, 340, 342, 359, 364, 364, 373, 377, 391, 394], "M": [40, 40, 56, 64, 69, 69, 69, 76, 82, 101, 107, 107, 116, 116, 147, 153, 153, 169, 169, 185, 242, 249, 274, 274, 275, 280, 284, 287, 326, 326, 336, 336, 344, 346, 349, 351, 351, 354, 354, 357, 395, 395], "A": [41, 41, 61, 61, 70, 71, 71, 76, 82, 103, 105, 105, 117, 117, 144, 152, 154, 169, 169, 189, 241, 248, 274, 274, 275, 281, 282, 287, 323, 323, 340, 340, 344, 347, 349, 350, 350, 354, 354, 357, 395, 395], "R": [46, 50, 58, 72, 79, 84, 100, 102, 111, 119, 122, 125, 125, 128, 133, 140, 145, 160, 200, 201, 205, 217, 267, 267, 268, 274, 297, 306, 318, 324, 325, 330, 335, 336, 345, 357, 358, 358, 383, 386, 393, 394], "X": [47, 49, 60, 69, 82, 84, 99, 99, 110, 120, 121, 124, 126, 127, 134, 141, 145, 162, 202, 203, 203, 215, 266, 268, 268, 273, 297, 306, 318, 325, 329, 329, 331, 334, 345, 357, 358, 359, 384, 384, 393, 396]}, "dispersion_cm-1": {"(ζ, 0, 0)": {"ζ = 0": [0, 0, 0, 47, 47, 70, 70, 84, 101, 103, 108, 110, 112, 136, 137, 147, 149, 164, 193, 200, 212, 221, 274, 276, 278, 281, 296, 304, 309, 335, 336, 337, 340, 344, 351, 356, 357, 364, 372, 377, 392, 396], "ζ = 1/4*": [35, 46, 46, 65, 68, 72, 92, 95, 96, 104, 106, 114, 123, 133, 139, 146, 147, 161, 198, 201, 209, 219, 270, 271, 275, 276, 296, 304, 313, 328, 330, 336, 338, 341, 345, 354, 357, 375, 375, 379, 385, 398], "ζ = 1/2": [47, 49, 60, 69, 82, 84, 99, 99, 110, 120, 121, 124, 126, 127, 134, 141, 145, 162, 202, 203, 203, 215, 266, 268, 268, 273, 297, 306, 318, 325, 329, 329, 331, 334, 345, 357, 358, 359, 384, 384, 393, 396]}, "(ζ, ζ, 0)": {"ζ = 0": [0, 0, 0, 47, 47, 70, 70, 84, 101, 103, 108, 110, 112, 136, 137, 147, 149, 164, 193, 200, 212, 221, 274, 276, 278, 281, 296, 304, 309, 335, 336, 337, 340, 344, 351, 356, 357, 364, 372, 377, 392, 396], "ζ = 1/4*": [39, 46, 57, 63, 73, 73, 79, 93, 104, 113, 114, 116, 121, 128, 132, 138, 155, 173, 178, 194, 221, 230, 266, 271, 276, 279, 287, 300, 320, 322, 335, 336, 343, 343, 347, 350, 356, 362, 366, 376, 388, 404], "ζ = 1/2": [40, 40, 56, 64, 69, 69, 69, 76, 82, 101, 107, 107, 116, 116, 147, 153, 153, 169, 169, 185, 242, 249, 274, 274, 275, 280, 284, 287, 326, 326, 336, 336, 344, 346, 349, 351, 351, 354, 354, 357, 395, 395]}, "(0, 0, ζ)": {"ζ = 0": [0, 0, 0, 47, 47, 70, 70, 86, 101, 103, 108, 108, 112, 136, 136, 147, 147, 169, 193, 193, 212, 221, 274, 274, 280, 281, 296, 296, 304, 335, 336, 336, 340, 340, 344, 357, 364, 364, 372, 377, 392, 393], "ζ = 1/4*": [16, 16, 28, 46, 46, 68, 68, 77, 104, 104, 108, 108, 111, 136, 136, 147, 147, 169, 193, 193, 212, 222, 274, 274, 279, 282, 296, 296, 304, 335, 336, 336, 340, 340, 343, 358, 364, 364, 372, 377, 391, 394], "ζ = 1/2": [25, 25, 43, 43, 47, 63, 67, 67, 106, 107, 108, 108, 109, 136, 136, 147, 147, 169, 193, 193, 211, 223, 274, 274, 278, 282, 296, 296, 304, 335, 336, 336, 340, 340, 342, 359, 364, 364, 373, 377, 391, 394]}}, "density_of_states": {"bin_width_cm-1": 25, "percent_of_modes": [0, 5, 7, 7, 11, 8, 4, 4, 4, 2, 6, 7, 5, 13, 9, 6, 1]}, "mean_frequency_cm-1": 221, "mean_frequency_by_element_cm-1": {"Ag": 73, "Ga": 180, "S": 265}, "debye_temperature_of_the_mean_frequency_K": 423, "widest_gap_cm-1": 17, "branch_groups": [{"branches": 22, "range_cm-1": [0, 249], "kinetic_energy_percent": {"Ga": 48, "S": 39, "Ag": 13}}, {"branches": 20, "range_cm-1": [266, 404], "kinetic_energy_percent": {"S": 78, "Ga": 22}}], "zero_point_energy_meV_per_atom": 41.0, "vibrational_free_energy_meV_per_atom": {"50 K": 40, "100 K": 37, "200 K": 21, "298 K": -5, "600 K": -126, "1000 K": -344}, "vibrational_entropy_J_per_K_mol_atoms": {"50 K": 3.5, "100 K": 9.8, "200 K": 21.1, "298 K": 29.5, "600 K": 45.9, "1000 K": 58.4}, "isochoric_heat_capacity_J_per_K_mol_atoms": {"50 K": 6.1, "100 K": 12.5, "200 K": 19.7, "298 K": 22.3, "600 K": 24.2, "1000 K": 24.7}, "isochoric_specific_heat_at_298_K_J_per_g_K": 0.437, "mean_on_site_force_constant_N_per_m": {"Ag": 51, "Ga": 180, "S": 151}, "rms_displacement_along_one_axis_at_298_K_Å": {"Ag": 0.157, "Ga": 0.098, "S": 0.101}, "rms_displacement_along_one_axis_at_0_K_Å": {"Ag": 0.053, "Ga": 0.044, "S": 0.052}, "rms_displacement_by_axis_at_298_K_Å": {"Ag": {"c": 0.121, "perpendicular to c": 0.173}, "Ga": {"c": 0.103, "perpendicular to c": 0.095}, "S": {"c": 0.1, "perpendicular to c": 0.101}}}, "structure": {"cell": {"a": 5.202, "c": 11.288}, "sites": [["Ag", "1a", 0, 0, 0], ["Ga", "1b", 0.5, 0.5, 0.5], ["Ga", "4m", 0, 0.5, 0.2602], ["S", "4n", 0.2391, 0.2391, 0.3892], ["S", "4n", 0.2624, 0.2624, 0.854]], "relaxed_in": "r²SCAN", "starting_structure": "a calculated one, made by putting other elements into a structure from the Materials Project or the Crystallography Open Database and relaxing it with the learned potential PET-OMat"}, "ground_state": {"method": "r²SCAN", "program": "dft", "energy_above_hull_meV_per_atom": 6, "magnetic_order": "none"}, "notes_on_the_results": {"notes": ["The zone's boundary is listed only where a wave doubles the cell. The softest mode there has 46% of its kinetic energy on Ga, 32% on S and 21% on Ag, and moves the atoms mostly perpendicular to c. Ag moves furthest."]}, "run_times": {"this_property": ["r²SCAN single point (14 atoms, 128 k-points): 25 s on 4 vCPUs (AMD EPYC).", "r²SCAN single point, 57 runs: from 13 s (14 atoms, 128 k-points) to 53 s (28 atoms, 64 k-points) on 16 vCPUs (AMD EPYC), summing to 25 min.", "r²SCAN DFPT permittivity and Born charges with their ground state (14 atoms, 75 k-points, further k-points of its own for the field's response): 1.9 min on 4 vCPUs (Intel Xeon 6975P-C).", "phonopy, phonon spectrum and thermal properties from given force constants (14 atoms): 2 s on 4 vCPUs (AMD EPYC).", "phonopy, phonon density of states from given force constants (14 atoms): 1 s on 4 vCPUs (AMD EPYC).", "phonopy, phonon dispersion from given force constants (14 atoms): 1 s on 4 vCPUs (AMD EPYC).", "Together these used 6.8 vCPU-hours."]}}